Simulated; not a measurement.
{"formula": "PdSbS", "space_group": "Pca2_1", "property": "Mössbauer parameters", "of": {"nucleus": "121Sb"}, "method": {"name": "r²SCAN", "program": "dft", "known_error": "In our tests its isomer shifts missed 16 measured ones by 0.5 mm/s on average, and its quadrupole couplings missed 83 measured ones of various elements, three of them Sb's, by 10% in the median."}, "notes": ["The parameters are for atoms at rest. Velocities are for the γ ray of 37.13 keV. The coupling is eQVzz, for the ground level's tabulated quadrupole moment Q of −543 mb (Stone, IAEA, INDC(NDS)-0833, 2021).", "The isomer shift is against InSb, from the density at the nucleus by a straight line that is fitted to the measured shifts of 16 sites. In our tests that line put InSb itself at +0.47 mm/s, and not at zero. How well it ranks similar crystals hasn't been tested.", "Spin–orbit coupling is left out, which can move the gradients at and beside Sb. In our tests it moved some heavy elements' by next to nothing, and Bi's in Bi₂Se₃ by over half."], "structure": {"cell": {"a": 6.234, "b": 6.195, "c": 6.315}, "sites": [["Pd", "4a", 0.0062, 0.2372, 0], ["Sb", "4a", 0.1146, 0.6359, 0.117], ["S", "4a", 0.1165, 0.1329, 0.3912]], "relaxed_in": "r²SCAN", "starting_structure": "a calculated one from the Alexandria database"}, "values": {"sites": {"Sb": {"isomer_shift_mm_per_s": -2.03, "quadrupole_coupling_mm_per_s": -8.94, "Vzz_1e21_V_per_m2": 20.4, "asymmetry": 0.14, "Vzz_axis": "towards a neighbouring S"}}}, "ground_state": {"method": "r²SCAN", "program": "dft", "energy_above_hull_meV_per_atom": 29, "magnetic_order": "none"}, "notes_on_the_results": {"notes": ["By Löwdin's projections, Sb's valence shell holds 1.73 s and 2.94 p electrons, of which the p orbital along the axis of Vzz holds 0.80 electrons, and the two across it 1.07 each on average. These counts move charge from anions to cations, so they compare only between sites with like neighbours, and to about 0.03 electron. In our tests such counts followed large changes of a gradient, but not always those of about 10%. In a few test crystals an s electron was worth about −19 mm/s of shift, and a p electron +1.", "The remaining notes are on the crystal's structure and ground state.", "The crystal lies 29 meV per atom above another structure of this formula, one from the Materials Project in space group P2_13."]}, "run_times": {"this_property": ["r²SCAN single point with electric field gradients (12 atoms, 700 k-points): 38 s on 16 vCPUs (Intel Xeon).", "r²SCAN single point with electric field gradients (12 atoms, 360 k-points): 67 s on 4 vCPUs (Intel Xeon).", "r²SCAN single point (12 atoms, 360 k-points): 1.9 min on 4 vCPUs (Intel Xeon).", "Together these used 22 vCPU-minutes."]}}